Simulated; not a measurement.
{"series": "Mo(CH2CHCH2)4* → Mo(CH2CHCH2)3* + CH2CHCH2* on Mo(110)", "what_changes": "the layer that covers the face", "about": "These values are gathered from the members' own records, and the series may have further members that aren't given here. A pair of members is compared in the methods that have both. The methods disagree on it if two put it in opposite orders, each by more than any stated margin, and it's otherwise too close to tell if one is within that margin. Signs are counted likewise. A percentage is null where the mean size is within the margin. Agreement between methods doesn't show that they're right.", "quantities": [{"quantity": "the top above the free molecule, in eV", "methods_and_checks": ["Plane-wave PAW DFT. rev-vdW-DF2 made the structures and vibrations, from starts that learned potentials proposed, and r²SCAN+rVV10, optB88-vdW and RPBE are single points on those structures. optB88-vdW is close kin to rev-vdW-DF2, so their agreement shows little. RPBE has no dispersion, so it binds large fragments too weakly, to the slab and to each other. A star marks what is adsorbed. Energies are electronic, with no zero-point energy unless they say so. PET-MAD ran with D3 dispersion. A covered cell keeps its whole layer, and no barrier to getting through that is counted. Against 15 barriers of small molecules on Ru, Rh, Ir and NiAl, derived from measurements (three are those of functionals that match molecular beams, one of them RPBE), the mean absolute error was 0.41 eV (46% of the mean size) in rev-vdW-DF2, 0.50 (55%) in r²SCAN+rVV10, 0.35 (39%) in optB88-vdW and 0.16 (18%) in RPBE. On average rev-vdW-DF2 put the 7 from the gas 0.56 eV (77%) too low, the 5 splittings on the surface 0.29 eV (31%) too low and the 3 recombinations 0.28 eV (22%) too high. In rev-vdW-DF2, 29 differences between them of over 0.2 eV (0.87 on average) were 58% off, and 86% had the right sign. So rev-vdW-DF2 missed our pass mark (0.2 eV and 25%, with differences under 50% off and 85% right in sign). RPBE met it. Trends between faces are barely tested. No measured case had a halogen, a precursor or a large ligand, or was on Mo or a silicide. That check is of clean faces. Among spectators only two values were checked, water's binding among O on Ru and CO's barrier to burning among O on Rh (with 0.44 of a layer, against the measured 0.5), and the mean absolute error was 0.18 eV (20% of the mean size) in rev-vdW-DF2, 0.33 (37%) in r²SCAN+rVV10, 0.18 (21%) in optB88-vdW and 0.27 (30%) in RPBE. These are too few for a pass."], "members": [{"member": "none", "rev-vdW-DF2": -1.75, "r²SCAN+rVV10": -2.31, "optB88-vdW": -1.61, "RPBE": 0.17}, {"member": "CH2CHCH2*, 5 in the cell, or 2.9 a nm²", "note": "On the lowest proposed path DFT found no saddle, and its products relaxed straight back to the reactants. The path may rise further, so the barrier is a lower bound for it. Its own record lists doubts. ", "rev-vdW-DF2": -0.58, "r²SCAN+rVV10": -0.94, "optB88-vdW": -0.77, "RPBE": 1.21}, {"member": "NH*, 16 in the cell, or 9.1 a nm²", "note": "Its own record lists doubts. ", "r²SCAN+rVV10": -1.41, "optB88-vdW": -0.51, "RPBE": 1.99}, {"member": "H*, 20 in the cell, or 11.4 a nm²", "note": "Its own record lists doubts.", "r²SCAN+rVV10": -0.96, "optB88-vdW": -0.22, "RPBE": 1.66}, {"member": "O*, 20 in the cell, or 11.4 a nm²", "note": "Its own record lists doubts. ", "r²SCAN+rVV10": 0.13, "optB88-vdW": 0.65, "RPBE": 3.59}]}]}